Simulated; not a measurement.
{"formula": "CaY2RhO6", "space_group": "P2_1/c", "property": "dielectric response", "method": {"name": "PBEsol+U (U = 3.5 eV on Rh) perturbation theory, at 0 K, in its magnetic order", "program": "dft", "known_error": "In our tests of PBEsol on magnetic insulators, nearly all with a U, the electronic permittivity was typically 17% above the measured one (17 crystals, whose mean errors ran from 5 to 40%), and the static one typically 15% off, mostly too high, and at worst by about 43% (19, many measured at room temperature), but no tested crystal had a moment on a 4d or 5d metal."}, "notes": ["The indices and the reflectance, at normal incidence, hold well below the gap and above the vibrations, and the polarisability is by Clausius and Mossotti's relation. A single permittivity is a mean over directions, and the single index and the reflectance follow from the mean electronic permittivity. The principal indices are listed lowest first, and the birefringence is their spread.", "Tensors have x along a and y in the plane of a and b, and a Born tensor is that of the atom at its site's listed position, with a row for each direction of the field. An element's sites are numbered in the structure's order.", "The listed frequencies are harmonic, at Γ and transverse, with each degenerate set given once. Stability away from Γ wasn't calculated.", "The remaining notes are on the crystal's structure and ground state.", "r²SCAN can choose the wrong magnetic order, or give one to a crystal that really has none."], "caution": "Some of these results are doubtful; see the notes after them.", "structure": {"cell": {"a": 5.428, "b": 5.831, "c": 9.625, "beta": 124.66}, "sites": [["Y", "4e", 0.2217, 0.0675, 0.7454], ["Ca", "2a", 0, 0, 0], ["Rh", "2d", 0.5, 0, 0.5], ["O", "4e", 0.1445, 0.1768, 0.4404], ["O", "4e", 0.243, 0.7086, 0.4158], ["O", "4e", 0.4122, 0.0709, 0.2719]], "relaxed_in": "r²SCAN", "starting_structure": "a guess, made by putting other elements into a known structure and scaling its cell"}, "values": {"static_permittivity": 22.7, "electronic_permittivity": 6.18, "ionic_permittivity": 16.5, "refractive_index": 2.49, "principal_refractive_indices": [2.401, 2.449, 2.603], "birefringence": 0.202, "reflectance_below_the_gap": 0.182, "electronic_polarisability_Å3_per_formula_unit": 18.7, "static_permittivity_tensor": [[22.7, 0, -5.9], [0, 16.8, 0], [-5.9, 0, 28.6]], "electronic_permittivity_tensor": [[6.39, 0, 0.49], [0, 6.0, 0], [0.49, 0, 6.15]], "born_charges_e": [{"site": "Y", "mean": 3.88, "tensor": [[4.09, 0.53, 0.29], [0.07, 4.06, 0.1], [-0.11, 0.87, 3.49]]}, {"site": "Ca", "mean": 2.81, "tensor": [[2.72, 0.58, -0.48], [-0.01, 3.06, -0.03], [0.21, 0.47, 2.65]]}, {"site": "Rh", "mean": 3.6, "tensor": [[4.14, -0.64, -0.3], [-0.47, 3.0, -0.8], [-0.08, -0.42, 3.64]]}, {"site": "O1", "mean": -2.36, "tensor": [[-2.95, 0.67, -0.09], [0.69, -2.2, 0.03], [-0.31, 0.09, -1.93]]}, {"site": "O2", "mean": -2.31, "tensor": [[-2.03, -0.21, -0.41], [-0.19, -2.99, -0.72], [-0.24, -0.61, -1.91]]}, {"site": "O3", "mean": -2.41, "tensor": [[-2.54, 0.47, 0.6], [0.51, -1.91, 0.59], [0.6, 0.38, -2.79]]}], "infrared_active_frequencies_cm-1": [68, 98, 123, 147, 154, 162, 170, 189, 206, 222, 234, 238, 276, 288, 291, 304, 317, 328, 332, 356, 383, 404, 406, 437, 437, 455, 501, 510, 511, 526, 559, 586, 591], "permittivity_that_each_adds": [0.24, 5.86, 0.44, 0.14, 0.09, 1.37, 0.01, 1.74, 0.87, 0.09, 0.02, 0.59, 0.32, 0.59, 0.02, 0.45, 0.0, 0.0, 0.11, 0.03, 0.16, 0.0, 0.33, 0.68, 0.62, 0.02, 0.69, 0.02, 0.24, 0.09, 0.3, 0.33, 0.06], "other_optical_frequencies_cm-1": [85, 89, 131, 144, 156, 194, 227, 250, 255, 289, 300, 303, 382, 396, 416, 428, 444, 507, 516, 571, 575, 584, 651, 654], "highest_polar_longitudinal_frequency_cm-1": 673}, "ground_state": {"method": "r²SCAN", "program": "dft", "energy_above_hull_meV_per_atom": 82, "magnetic_order": "ferromagnetic", "kind_of_order_is_decided_in_this_method": false}, "notes_on_the_results": {"notes": ["In r²SCAN the gap is under 0.3 eV, so the crystal was relaxed again in PBEsol+U, with a U of 3.5 eV on Rh. These results are for that crystal, and the structure that is given is the one from which it began. The new cell is 1.5% smaller, and its gap on the k-mesh is 0.51 eV.", "The k-mesh may be coarse for the vibrations. It wasn't refined further, since a small error in their forces would change the static permittivity by under 4%.", "The least direct gap is only 0.60 eV in PBEsol+U, whose gaps are usually too narrow, so the electronic permittivity and the figures that grow with it may be too large. In our tests r²SCAN's ε∞ was 7% above measurement in GaAs, but 29% in Cu₂O, whose band edge has d states.", "Of the 16.5 that the ions add to the mean permittivity, 5.86 comes from the vibration at 98 cm⁻¹ (kinetic energy 49% O, 26% Rh and 19% Y), 1.74 from that at 189 cm⁻¹ (50% Y, 22% Rh and 20% O) and 1.37 from that at 162 cm⁻¹ (28% Ca, 28% Rh, 24% Y and 20% O). The lowest vibration that adds 0.1 or more is at 68 cm⁻¹ (43% Y, 33% O and 21% Rh), and adds 0.24. The polar vibrations' mean frequency, weighted by what each adds and taken over inverse squares, is 138 cm⁻¹.", "The lowest optical vibration's kinetic energy is 43% Y, 33% O and 21% Rh, and the highest one's 100% O.", "With so narrow a gap the electronic permittivity can be far off.", "The structure's symmetry forbids piezoelectricity.", "The remaining notes are on the crystal's structure and ground state.", "The crystal's relaxation moved far from the starting structure.", "The magnetic order is undecided, since the lowest states are too close to rank with confidence.", "The gap depends on the order: in r²SCAN and on the same k-points, another state, with opposed spins and no net moment, has a gap of 0.28 eV.", "Without a U, the gap in r²SCAN of a compound with moments on an open d shell can be several times too narrow.", "The ground state leaves out spin–orbit coupling, which is strong on Rh, and can change or remove the moments, and with them the order and any gap."]}, "run_times": {"this_property": ["PBEsol+U single point, 4 runs (20 atoms, spin-polarised): from 14 s (24 k-points, light settings) to 27 s (36 k-points) on 4 vCPUs (Intel Xeon), summing to 79 s.", "PBEsol+U single point, 2 runs (20 atoms, spin-polarised): 11 s (192 k-points) and 24 s (160 k-points) on 16 vCPUs.", "PBEsol+U search for the lowest filling of the orbitals, 2 runs (20 atoms, 12 k-points, spin-polarised, light settings): 16 s to 2.2 min each on 4 vCPUs (Intel Xeon).", "PBEsol+U relaxation (20 atoms, 72 k-points, spin-polarised, 6 steps): 12 s on 16 vCPUs (AMD EPYC).", "PBEsol+U single point with band energies, 3 runs (20 atoms, 160 k-points, spin-polarised): from 11 s (bands at 28 k-points) to 37 s (bands at 164 k-points) on 16 vCPUs (AMD EPYC), summing to 62 s.", "PBEsol+U DFPT Γ-point phonons, permittivity and Born charges with their ground state (20 atoms, 160 k-points, further k-points of its own for the field's response, spin-polarised): 9.0 min on 16 vCPUs (Intel Xeon).", "Together these used 3.1 vCPU-hours."]}}